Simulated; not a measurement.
{"title": "HF breaking the last Si–Ge back bond of (*Ge)SiHCl₂, on Ge(111), with one H on each top Ge atom", "sort": "cleavage of the last back bond", "process": "chemical etching, by neutral molecules or atoms in a vacuum, with no ions, light or solvent", "equation": "(*Ge)SiHCl₂ + HF(g) → *GeH + SiHCl₂F(g)", "notation": "A star marks an atom that is bound to the rest of the solid, a dot a dangling bond, and (g) one molecule or atom in the gas.", "surface": "Ge(111), with one H on each top Ge atom. In place of one H, a further Si atom with H, Cl and Cl was bound to the surface.", "molecules": ["HF, hydrogen fluoride"], "series": [{"series": "A molecule breaks one of a surface atom's bonds (the proton's relay: none; the surface: Ge(111), with one H on each top Ge atom; the site: 1; the bond: to *Ge (a back bond); the atom's end groups: HCl₂; the atom's bonds to the solid: 1; the added atom: Si)", "what_changes": "the etchant", "here": "HF"}, {"series": "A molecule breaks one of a surface atom's bonds (the etchant: HF; the surface: Ge(111), with one H on each top Ge atom; the site: 1; the bond: to *Ge (a back bond); the atom's end groups: HCl₂; the atom's bonds to the solid: 1; the added atom: Si)", "what_changes": "the proton's relay", "here": "none"}, {"series": "A molecule breaks one of a surface atom's bonds (the etchant: HF; the proton's relay: none; the surface: Ge(111), with one H on each top Ge atom; the site: 1; the bond: to *Ge (a back bond); the atom's bonds to the solid: 1; the added atom: Si)", "what_changes": "the atom's end groups", "here": "HCl₂"}], "method": {"slab": "The slab was cut from the bulk crystal, with 3 bilayers and an H-capped back. The lowest bilayer and its H are held. For this record DFT relaxed all but the 27 held atoms of the slab's 75 (Ge₅₄SiH₁₈Cl₂), in a periodic cell of 12.00 by 12.00 Å at 120° (1.25 nm²) that is 27.5 Å high. The cell's sides and the held atoms' places were set beforehand, with our DFT code, another plane-wave PAW code.", "dft": "Plane-wave PAW DFT in VASP 6.6.1, with a cutoff of 500 eV, a 2×2 mesh of k-points shifted from Γ by 0.5 and 0.5 of a step, Gaussian smearing of 0.01 eV and a dipole correction. Each gas is one molecule in a box, at the same cutoff. The PAW datasets are VASP's Cl_h, F_GW_new, Ge_GW, Ge_d, H_GW and Si, whose projectors are applied in real space on slabs. Of an element's two, the one with the d shell as valence is for its atoms in the bonds that the search named, those that leave, those bound to N, O or F before the step, and a gas's. Structures were converged on r²SCAN+rVV10's own forces, to 0.045 eV/Å unless a doubt says otherwise, by our optimiser, in which a learned potential only chooses the next point. Each energy is then a single point from a fresh start, with its total moment held at a whole number. Where a closed shell on a slab had orbitals that polarise easily, or a narrow gap, a start with opposed moments was tried too, and a triplet if that won, if the gap was narrow or, in r²SCAN+rVV10, if one atom had filled and empty levels close together. A molecule with a small gap was tried at other total moments. Other methods began from r²SCAN+rVV10's moments, and on a slab kept an open shell's total. The lowest state is given, and that search can miss a lower one. The values in HSE06-D3(BJ), rev-vdW-DF2 and RPBE are such single points on r²SCAN+rVV10's structures, and not those methods' own minima or saddles. RPBE has no dispersion term, so can put a state that dispersion binds, as it does a large adsorbed molecule, far too high. Short launches in RPBE start each run, seed its spins, and print the charges of r²SCAN+rVV10's orbitals, which they then hold still. Their energies and forces, of which VASP can warn, aren't used. HSE06's exact exchange is on VASP's coarser grid (PRECFOCK = Fast), which by an estimate puts about 1% of such cases off by 0.02 to 0.05 eV, or over 10% of a small value.", "search": "Paths were searched with the potential PET-MAD (PET-MAD-S 1.6, learned from r²SCAN without spin), with D3(BJ) added. From 1 choice of reacting atoms it relaxed 112 poses with the bonds half made, tried to climb from 16 of them to saddles, and drove the bonds from 10 other starts, and found 26 paths, repeats included. 2 of the lowest paths were then tried in DFT. The record gives one that runs downhill from the gas if there is one, and otherwise the lowest, preferring those without side reactions. Each saddle has a negative curvature in DFT, and was followed down on both sides. A lower path, or another reaction altogether, may exist. Any barrier between the gas and the path's start wasn't searched for in DFT. Beside those counts, a second search from 40 new starts, with another learned potential, offered DFT one further path. The path that is given came from it. The lowest product was also sought by a second search, from new starts.", "clusters": "A value “on a cluster” is the slab's in HSE06-D3(BJ), plus the named method's less HSE06-D3(BJ)'s on H11Cl2FGe4Si, which is cut from each structure around the reacting atoms, with H on its 9 cut bonds. A gas is its own cluster. Those runs are PySCF's, all-electron and scalar-relativistic (X2C), with density fitting and no counterpoise correction. The functionals are in x2c-TZVPPall with added diffuse functions, and the VV10 and rVV10 terms are evaluated on densities that were converged without them. Whatever the cluster leaves out, such as most of a molecule's binding by dispersion, stays the hybrid's. As a test of the cut, the change from r²SCAN+rVV10 to HSE06-D3(BJ) in the barrier differs by 0.00 eV between cluster and slab, or 0% of that value. In six steps of deposition, ωB97M-V's values on a cluster lay a mean 0.07 eV (6%) from its values on the whole slab in our DFT code, mostly binding more, and 0.19 eV (25%) for one adsorption.", "zero_point_terms": "They are harmonic, from the vibrations of 10 atoms at and around the reacting bonds, with all the others held. DFT's are from central differences of 0.03 Å, which soften the turning of an X–H, so that a free H₂'s or HF's reads up to about 200i cm⁻¹. "}, "known_errors": ["Where 17 saddles from the same search were set against experiments, mostly for small molecules on silicon and metals, r²SCAN+rVV10's energy from the gas was off by 0.38 eV on average (70% of their mean size), and too low in 16. Against seven measured activation energies of eliminations from silanes, halodisilanes and germanes in the gas, r²SCAN+rVV10 with zero-point terms was off by 0.18 eV on average (8%), and missed our mark on the changes between like reactions (0.28 eV off, or about 100% of their mean size). On those molecules ωB97M-V (7%) and CCSD(T) (5%) met our marks. The highest step of one atom's removal didn't predict the measured activation energies of eight whole etches of Si and SiO₂, and missed our mark. Three of those, all by halogens or their atoms, had a stage for which no path to a stable product was found, and the other five were off by 0.8 eV on average (about 80%). These checks, and any counts of repeated searches, are from calculations in our DFT code, another code. The quickest 26 of 28 steps that were searched afresh in both codes had the same sort of outcome, though in one a search found only a part of the path. Their r²SCAN+rVV10 barriers and other energies differed by a mean 0.018 eV (under 2%), and by at most 0.05 eV but for two reaction energies (0.13 and 0.28 eV), whose searches probably found different products. The other 2 weren't compared.", "In a random 44 steps with a whole barrier, a harder search from another seed moved that by a mean 0.04 eV (3%), and lowered no highest saddle by over 0.05 eV, but in two it found only a barrier 0.3 or 0.5 eV (5 or 48%) higher. Of eight with a partial or stray path, it lowered one by 1.05 eV (75% of those barriers' mean). Of 11 with no barrier, it gave a saddle in one. ", "Energies are electronic ones, extrapolated to no smearing, with no zero-point, thermal or entropy terms and no spin–orbit coupling. They hold for this slab and coverage, and the slab's size wasn't varied for this case."], "reacting_bonds": {"mechanism_searched": "The reacting Si atom gains F, and the Ge atom from which it parts gains H.", "site_and_mechanism": "directly", "bonds_to_form": ["Si72–F76", "Ge46–H77"], "bonds_to_break": ["F76–H77", "Si72–Ge46"]}, "outcome": "One saddle was found on the path.", "values": [{"quantity": "barrier", "definition": "The energy of the saddle less that of the path's start.", "eV": {"r²SCAN+rVV10": 1.47, "HSE06-D3(BJ)": 1.66, "rev-vdW-DF2": 1.44, "RPBE": 1.54, "ωB97M-V on a cluster": 1.7}, "agreement": "The slab's 3 methods with dispersion span 0.22 eV, or 15% of r²SCAN+rVV10's value.", "zero_point_term_to_add_eV": {"r²SCAN+rVV10": -0.11}}, {"quantity": "saddle's energy from the gas", "definition": "The energy of the saddle less that of the reactants apart. It's negative where the saddle lies below the gas's level.", "eV": {"r²SCAN+rVV10": 1.24, "HSE06-D3(BJ)": 1.46, "rev-vdW-DF2": 1.23, "RPBE": 1.52, "ωB97M-V on a cluster": 1.51}, "agreement": "The slab's 3 methods with dispersion agree on the sign, and span 0.23 eV, or 19% of r²SCAN+rVV10's value. RPBE, without dispersion, has the same sign as r²SCAN+rVV10.", "zero_point_term_to_add_eV": {"r²SCAN+rVV10": -0.06}}, {"quantity": "reverse barrier", "definition": "The energy of the saddle less that of the path's end.", "eV": {"r²SCAN+rVV10": 2.44, "HSE06-D3(BJ)": 2.4, "rev-vdW-DF2": 2.25, "RPBE": 2.58, "ωB97M-V on a cluster": 2.67}, "agreement": "The slab's 3 methods with dispersion span 0.19 eV, or 8% of r²SCAN+rVV10's value.", "zero_point_term_to_add_eV": {"r²SCAN+rVV10": -0.09}}, {"quantity": "adsorption energy", "definition": "The energy of the path's start less that of the reactants apart. It's negative where the gas binds, before it reacts. Only places near the reacting sites were searched.", "eV": {"r²SCAN+rVV10": -0.23, "HSE06-D3(BJ)": -0.2, "rev-vdW-DF2": -0.21, "RPBE": -0.02, "ωB97M-V on a cluster": -0.19}, "agreement": "The slab's 3 methods with dispersion agree on the sign, and span 0.03 eV, or 13% of r²SCAN+rVV10's value.", "zero_point_term_to_add_eV": {"r²SCAN+rVV10": 0.05}}, {"quantity": "reaction energy", "definition": "The energy of the products apart less that of the reactants apart. It's negative where the step releases energy. The surface after was relaxed from this path's end, and may not be in its lowest form.", "eV": {"r²SCAN+rVV10": -0.98, "HSE06-D3(BJ)": -0.62, "rev-vdW-DF2": -0.8, "RPBE": -1.25, "ωB97M-V on a cluster": -0.87}, "agreement": "The slab's 3 methods with dispersion agree on the sign, and span 0.36 eV, or 37% of r²SCAN+rVV10's value. RPBE, without dispersion, has the same sign as r²SCAN+rVV10.", "zero_point_term_to_add_eV": {"r²SCAN+rVV10": 0.01}}, {"quantity": "reaction energy before anything leaves", "definition": "The energy of the path's end less that of the reactants apart.", "eV": {"r²SCAN+rVV10": -1.2, "HSE06-D3(BJ)": -0.94, "rev-vdW-DF2": -1.02, "RPBE": -1.06, "ωB97M-V on a cluster": -1.16}, "agreement": "The slab's 3 methods with dispersion agree on the sign, and span 0.26 eV, or 22% of r²SCAN+rVV10's value. RPBE, without dispersion, has the same sign as r²SCAN+rVV10.", "zero_point_term_to_add_eV": {"r²SCAN+rVV10": 0.02}}, {"quantity": "desorption energy of what leaves", "definition": "The energy of the products apart less that of the path's end. It includes the surface's relaxation afterwards, and no barrier to it was searched for.", "eV": {"r²SCAN+rVV10": 0.23, "HSE06-D3(BJ)": 0.32, "rev-vdW-DF2": 0.22, "RPBE": -0.19, "ωB97M-V on a cluster": 0.29}, "agreement": "The slab's 3 methods with dispersion agree on the sign, and span 0.10 eV, or 43% of r²SCAN+rVV10's value. RPBE, without dispersion, has the opposite sign to r²SCAN+rVV10.", "zero_point_term_to_add_eV": {"r²SCAN+rVV10": -0.01}}], "rate_constants": {"about": "log₁₀ of rates in s⁻¹ over one saddle at one site, by harmonic transition-state theory. Each takes its method's energies, and r²SCAN+rVV10's quantum vibrations of the atoms that the zero-point terms cover, with those under 50 cm⁻¹ raised to that. The spread is that of the methods with dispersion. It isn't the whole error, since tunnelling, other paths, anharmonic motion and the other atoms' entropy are left out. None is given where a barrier is too low for the theory, or from a molecule that the method binds by under 3kT. They haven't been checked against measurements, and aren't rates of growth or etching.", "tables": [{"of": "From the gas over the saddle. It's for a free site and an ideal gas at 1 Torr, and holds while adsorbed molecules mostly desorb again. None is given where they would mostly fill the site.", "rates": [{"celsius": 25, "log10_per_second": {"r²SCAN+rVV10": -16.9, "HSE06-D3(BJ)": -20.7, "rev-vdW-DF2": -16.8, "RPBE": -21.7, "ωB97M-V on a cluster": -21.5}, "spread_in_decades": 4.7}, {"celsius": 250, "log10_per_second": {"r²SCAN+rVV10": -8.5, "HSE06-D3(BJ)": -10.6, "rev-vdW-DF2": -8.4, "RPBE": -11.2, "ωB97M-V on a cluster": -11.1}, "spread_in_decades": 2.7}, {"celsius": 600, "log10_per_second": {"r²SCAN+rVV10": -3.9, "HSE06-D3(BJ)": -5.2, "rev-vdW-DF2": -3.9, "RPBE": -5.5, "ωB97M-V on a cluster": -5.5}, "spread_in_decades": 1.6}]}, {"of": "From the path's start over the saddle. The molecule can desorb instead, so this doesn't rank gases by how readily they react.", "rates": [{"celsius": 25, "log10_per_second": {"r²SCAN+rVV10": -11.3, "HSE06-D3(BJ)": -14.4, "rev-vdW-DF2": -10.7, "RPBE": null, "ωB97M-V on a cluster": -15.1}, "spread_in_decades": 4.4}, {"celsius": 250, "log10_per_second": {"r²SCAN+rVV10": -1.5, "HSE06-D3(BJ)": -3.3, "rev-vdW-DF2": -1.2, "RPBE": null, "ωB97M-V on a cluster": -3.7}, "spread_in_decades": 2.5}]}, {"of": "Backwards from the path's end over the saddle. The molecule can desorb instead, so this doesn't rank gases by how readily they react.", "rates": [{"celsius": 25, "log10_per_second": {"r²SCAN+rVV10": -27.6, "HSE06-D3(BJ)": -26.9, "rev-vdW-DF2": -24.4, "RPBE": null, "ωB97M-V on a cluster": -31.4}, "spread_in_decades": 7.0}, {"celsius": 250, "log10_per_second": {"r²SCAN+rVV10": -10.4, "HSE06-D3(BJ)": -10.0, "rev-vdW-DF2": -8.5, "RPBE": null, "ωB97M-V on a cluster": -12.6}, "spread_in_decades": 4.1}, {"celsius": 600, "log10_per_second": {"r²SCAN+rVV10": null, "HSE06-D3(BJ)": -0.9, "rev-vdW-DF2": null, "RPBE": null, "ωB97M-V on a cluster": -2.5}}]}]}, "notes": ["A separate search over sites and conformers found no product of this equation alone that lies more than 0.05 eV below this path's."], "states": {"about": "All of these are r²SCAN+rVV10's, unless a key names another method. An atom's number is its place in the cell, and a bonded neighbour is any atom within about 1.3 times the sum of the covalent radii, which at a saddle can be a mere contact. Energies count from the surface before the step, with any arriving gas far away. An imaginary wavenumber is from DFT's curvature along a direction that the optimiser's model gave, so its size is roughly a lower limit. Stiff vibrations are the harmonic ones above 1300 cm⁻¹, of the atoms around the reacting bonds alone. A slab's gap and edges are those of the whole thin slab at its k-points, surface states and underside included, so they aren't the material's own. Those points omit Γ, so they can overstate even the slab's gap, and serve only to compare states. Where a molecule has no bound empty level, its LUMO is a state of its box. The dipole is the whole cell's, and is positive where its positive end is on top. Bader's charges are left out where their basins were doubtful, and on a slab with covalent bonds between like atoms, where their signs can mislead. Hirshfeld's are on another scale, and are usually several times smaller. ", "in_order": [{"state": "the surface before the step", "is": "a minimum", "lengths_Å": {"Si72–Ge46": 2.37}, "stiff_vibrations_per_cm": [2217], "bonded_neighbours_Å": {"Ge46": "Si72 2.37, Ge40 2.44, Ge39 2.44, Ge37 2.45", "Si72": "H73 1.48, Cl75 2.05, Cl74 2.05, Ge46 2.37"}, "hirshfeld_charges_e": {"Ge46": -0.02, "Si72": 0.26}, "gap_eV": {"r²SCAN+rVV10": 1.49, "HSE06-D3(BJ)": 1.82}, "band_edges_from_the_vacuum_eV": {"r²SCAN+rVV10": {"highest_filled": -4.91, "lowest_empty": -3.42}, "HSE06-D3(BJ)": {"highest_filled": -5.11, "lowest_empty": -3.29}}, "dipole_e_Å": -0.15}, {"state": "the arriving gas", "is": "a molecule of HF", "lengths_Å": {"F76–H77": 0.92}, "stiff_vibrations_per_cm": [4055], "bonded_neighbours_Å": {"F76": "H77 0.92", "H77": "F76 0.92"}, "hirshfeld_charges_e": {"F76": -0.22, "H77": 0.22}, "homo_lumo_gap_eV": {"r²SCAN+rVV10": 9.72, "HSE06-D3(BJ)": 10.73}}, {"state": "the path's start", "is": "a minimum", "energy_eV": -0.23, "lengths_Å": {"Si72–F76": 3.94, "Ge46–H77": 4.42, "F76–H77": 0.93, "Si72–Ge46": 2.37}, "stiff_vibrations_per_cm": [2222, 3837], "bonded_neighbours_Å": {"Ge46": "Si72 2.37, Ge40 2.44, Ge39 2.45, Ge37 2.45", "Si72": "H73 1.48, Cl74 2.05, Cl75 2.08, Ge46 2.37", "F76": "H77 0.93", "H77": "F76 0.93"}, "hirshfeld_charges_e": {"Ge46": -0.02, "Si72": 0.26, "F76": -0.21, "H77": 0.13}, "gap_eV": {"r²SCAN+rVV10": 1.49, "HSE06-D3(BJ)": 1.82}, "dipole_e_Å": -0.19}, {"state": "the saddle", "is": "a saddle", "energy_eV": 1.24, "lengths_Å": {"Si72–F76": 1.91, "Ge46–H77": 1.86, "F76–H77": 1.17, "Si72–Ge46": 2.64}, "angles_deg": {"H77–F76–Si72": 70, "Ge46–Si72–F76": 81, "F76–H77–Ge46": 164, "Si72–Ge46–H77": 45}, "imaginary_wavenumber_per_cm": 936, "stiff_vibrations_per_cm": [1386, 2128], "bonded_neighbours_Å": {"Ge46": "H77 1.86, Ge39 2.45, Ge37 2.45, Ge40 2.45, Si72 2.64", "Si72": "H73 1.49, H77 1.87, F76 1.91, Cl75 2.05, Cl74 2.05, Ge46 2.64", "F76": "H77 1.17, Si72 1.91", "H77": "F76 1.17, Ge46 1.86, Si72 1.87"}, "hirshfeld_charges_e": {"Ge46": -0.01, "Si72": 0.3, "F76": -0.14, "H77": 0.05}, "gap_eV": {"r²SCAN+rVV10": 1.5, "HSE06-D3(BJ)": 1.83}, "dipole_e_Å": -0.3}, {"state": "the path's end", "is": "a minimum", "energy_eV": -1.2, "lengths_Å": {"Si72–F76": 1.58, "Ge46–H77": 1.54, "F76–H77": 2.84, "Si72–Ge46": 4.21}, "stiff_vibrations_per_cm": [2037, 2318], "bonded_neighbours_Å": {"Ge46": "H77 1.54, Ge40 2.44, Ge37 2.44, Ge39 2.44", "Si72": "H73 1.46, F76 1.58, Cl74 2.02, Cl75 2.02", "F76": "Si72 1.58", "H77": "Ge46 1.54"}, "hirshfeld_charges_e": {"Ge46": 0.05, "Si72": 0.41, "F76": -0.17, "H77": -0.07}, "gap_eV": {"r²SCAN+rVV10": 1.48, "HSE06-D3(BJ)": 1.82}, "dipole_e_Å": -0.09}, {"state": "the surface after the step", "is": "a minimum", "lengths_Å": {"Ge46–H77": 1.54}, "stiff_vibrations_per_cm": [2037], "bonded_neighbours_Å": {"Ge46": "H77 1.54, Ge40 2.44, Ge39 2.44, Ge37 2.44", "H77": "Ge46 1.54"}, "hirshfeld_charges_e": {"Ge46": 0.05, "H77": -0.06}, "gap_eV": {"r²SCAN+rVV10": 1.49, "HSE06-D3(BJ)": 1.82}, "band_edges_from_the_vacuum_eV": {"r²SCAN+rVV10": {"highest_filled": -4.69, "lowest_empty": -3.2}, "HSE06-D3(BJ)": {"highest_filled": -4.87, "lowest_empty": -3.05}}, "dipole_e_Å": 0.0}, {"state": "the leaving gas", "is": "a molecule of SiHCl₂F", "lengths_Å": {"Si72–F76": 1.58}, "stiff_vibrations_per_cm": [2313], "bonded_neighbours_Å": {"Si72": "H73 1.46, F76 1.58, Cl74 2.02, Cl75 2.02", "F76": "Si72 1.58"}, "hirshfeld_charges_e": {"Si72": 0.43, "F76": -0.19}, "homo_lumo_gap_eV": {"r²SCAN+rVV10": 8.07, "HSE06-D3(BJ)": 8.74}}]}, "structures": {"about": "Positions in Å of the reacting groups and the atoms that hold them, with the vacuum along +z. The minima and saddles are r²SCAN+rVV10's. The slab is periodic in its plane, so two bonded atoms may be printed a cell apart.", "the path's start": "Ge37 1.99 8.09 14.05; Ge39 4.01 4.60 14.05; Ge40 6.02 8.09 14.10; Ge46 4.00 6.92 14.83; Si72 3.87 6.84 17.20; H73 2.61 6.27 17.72; Cl74 5.42 5.78 18.01; Cl75 3.98 8.76 18.00; F76 7.18 8.80 18.08; H77 6.25 8.80 18.14", "the saddle": "Ge37 1.99 8.09 14.09; Ge39 4.01 4.60 14.09; Ge40 6.02 8.09 14.03; Ge46 4.02 6.93 14.83; Si72 3.33 6.51 17.35; H73 2.19 5.86 16.65; Cl74 4.04 4.90 18.39; Cl75 2.31 7.93 18.41; F76 4.97 7.44 17.64; H77 4.76 7.34 16.49", "the path's end": "Ge37 2.00 8.08 14.05; Ge39 4.01 4.62 14.09; Ge40 6.01 8.08 14.06; Ge46 4.00 6.94 14.84; Si72 4.84 5.00 18.48; H73 3.93 4.52 17.44; Cl74 5.54 3.44 19.56; Cl75 3.90 6.32 19.69; F76 6.08 5.73 17.82; H77 3.98 6.99 16.38"}, "run_times": ["relaxations with the learned potential PET-MAD and D3(BJ) (75 atoms): 49 s on 8 vCPUs (AMD EPYC).", "search for the step's paths with the learned potential PET-MAD and D3(BJ) (77 atoms): 1,027 s on 16 vCPUs (AMD EPYC).", "starts for a second search with the learned potential PET-MAD and D3(BJ) (77 atoms): 238 s on 8 vCPUs (AMD EPYC).", "searches for saddles and their ends with a learned potential, and not DFT (77 atoms): 16 s on one shared H100.", "single points on a second search's paths with the learned potential PET-MAD and D3(BJ) (77 atoms): 46 s on 4 vCPUs (AMD EPYC).", "search for the lowest product with the learned potential PET-MAD and D3(BJ) (77 atoms): 88 s on 16 vCPUs (Intel Xeon).", "first guesses at the step's saddles with the learned potential PET-MAD and D3(BJ) (77 atoms): 293 s on 16 vCPUs (AMD EPYC).", "relaxations with a learned potential, and not DFT (72 atoms): 18 s on one shared H100.", "checks of the proposed structures with the learned potential PET-MAD and D3(BJ) (77 atoms): 23 s on 8 vCPUs (Intel Xeon).", "single points of a molecule or a capped cluster in HSE06-D3(BJ), ωB97M-V, r²SCAN+rVV10, in a triple-zeta basis, in PySCF, 4 runs (17 to 19 atoms): 128 to 168 s each on 16 vCPUs (AMD EPYC).", "single points of a molecule or a capped cluster in HSE06-D3(BJ), ωB97M-V, r²SCAN+rVV10, in a triple-zeta basis, in PySCF, 3 runs (2 to 14 atoms): 10 to 97 s each on 8 vCPUs (AMD EPYC, Intel Xeon)."]}